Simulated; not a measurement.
{"formula": "CoTa2F12", "space_group": "P-1", "property": "orbital make-up of the electronic states", "method": {"name": "r²SCAN+U+rVV10 (U = 2.3 eV on Co), with Löwdin's projections of the states", "program": "our DFT code", "known_error": "In our tests on eleven compounds of Cr to Ni, VASP's U, which acts on other orbitals than our DFT code's, gave the d states 1 to 9 points more of the valence edge, in one made the lowest empty state another band's, and moved the d states' centre up by up to 0.4 eV and the anion's p down by up to 0.6 in the five where those were compared, while another choice of orbitals often changes a share by 10 to 60% of itself."}, "notes": ["Our DFT code projects the states on free atoms' orbitals, made orthogonal by Löwdin's method, and our own script averages over energy, so counts and shares are approximate.", "A shell's centre is the mean energy of the middle 80% of its filled states, over all its element's atoms, and its marks are the means around their 10% and 90% points. Its count includes its share of the bonds, so a formally empty shell has one too.", "What a shell has below the lowest energy that is counted, as in the 2s bands of N, O and F, is left out, so its count can be short.", "Energies are from the valence-band top, and states are counted down to −12 eV. A shell may have gaps between its marks, so its centre is a mean and needn't be a level. Weight in a distant band can pull a mark far out, and the centre too.", "The U lowers the filled states of the shell that it acts on and raises the empty ones, so these figures depend on its size.", "The shares of the highest filled and the lowest empty state are means over any states that are degenerate with them. Those within 0.3 eV can differ, since a flatter band nearby can outweigh that state.", "The rest of the states lies in shells that aren't named, such as most elements' outer s, or in no orbital, as between the atoms. Most metals' empty p shells aren't projected on, so their neighbours' counts and shares take in part of that weight.", "These states are calculated without spin–orbit coupling, which would split Ta 5d.", "The remaining notes are on the crystal's structure and ground state.", "In our tests on five chlorides and bromides, the gap in r²SCAN with a U was up to 1.5 eV too narrow. We have tested no fluoride, whose gap may be several eV too narrow.", "r²SCAN+U+rVV10 can choose the wrong magnetic order, or give one to a crystal that really has none."], "caution": "The crystal's structure or ground state is in some doubt; see the notes after the results.", "values": {"filled_shells": {"Co 3d": {"electrons_per_atom": 7.1, "centre_eV": -2.01, "lower_mark_eV": -5.4, "upper_mark_eV": -0.1}, "Ta 5d": {"electrons_per_atom": 2.0, "centre_eV": -5.22, "lower_mark_eV": -6.2, "upper_mark_eV": -3.9}, "F 2p": {"electrons_per_atom": 5.5, "centre_eV": -3.84, "lower_mark_eV": -5.8, "upper_mark_eV": -2.6}}, "shares_within_0.3_eV_of_the_valence_band_top_percent": {"Co 3d": 89, "F 2p": 11, "Ta 5d": 1}, "shares_within_0.3_eV_of_the_conduction_band_bottom_percent": {"Co 3d": 90, "Ta 5d": 6, "F 2p": 3, "the rest": 1}, "shares_of_the_highest_filled_state_percent": {"Co 3d": 86, "F 2p": 14}, "shares_of_the_lowest_empty_state_percent": {"Co 3d": 86, "Ta 5d": 10, "F 2p": 3, "the rest": 1}, "other_spins_edge_below_the_valence_band_top_eV": 1.06, "other_spins_edge_above_the_conduction_band_bottom_eV": 0.63, "top_and_bottom_have_opposite_spins": false}, "structure": {"cell": {"a": 4.928, "b": 5.356, "c": 8.701, "alpha": 74.64, "beta": 90.34, "gamma": 63.88}, "sites": [["Co", "1a", 0, 0, 0], ["Ta", "2i", 0.2627, 0.5161, 0.7289], ["F", "2i", 0.0299, 0.263, 0.4502], ["F", "2i", 0.0078, 0.7377, 0.8673], ["F", "2i", 0.0664, 0.2644, 0.8028], ["F", "2i", 0.4536, 0.7413, 0.0673], ["F", "2i", 0.4541, 0.7503, 0.7096], ["F", "2i", 0.463, 0.7359, 0.3708]], "relaxed_in": "r²SCAN+U+rVV10 (U = 2.3 eV on Co)", "starting_structure": "a guess, made by putting other elements into another crystal's structure, and relaxing or resizing it with learned potentials"}, "ground_state": {"method": "r²SCAN+U+rVV10", "program": "our DFT code", "energy_above_hull_meV_per_atom": 0, "magnetic_order": "ferromagnetic", "kind_of_order_is_decided_in_this_method": false}, "notes_on_the_results": {"notes": ["The remaining notes are on the crystal's structure and ground state.", "The magnetic order is undecided, since the lowest states are too close to rank with confidence.", "The electrons with a U may settle in several states, and this is the lowest that a search found in this cell."]}, "run_times": {"this_property": ["Our DFT code, r²SCAN+U+rVV10 single point with density of states (15 atoms, 108 k-points, 1,092-point k-mesh for the density of states, spin-polarised): 1.7 min on 16 vCPUs (AMD EPYC)."]}}